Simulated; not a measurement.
{"formula": "Zr2Ti2C3", "space_group": "C2/m", "property": "electric field gradients and quadrupole couplings", "method": {"name": "r²SCAN", "program": "dft", "known_error": "In our tests on 74 crystals, 83 quadrupole couplings of various elements lay typically 10% from the measured ones, and within 25% four times in five, though small ones can be far off."}, "notes": ["The gradients are for atoms at rest. Vzz is the tensor's principal value of largest size. A coupling is the size of eQVzz/h, for the isotope's tabulated quadrupole moment Q (Stone, IAEA, INDC(NDS)-0833, 2021). A site's number counts its element's sites in the structure's order."], "caution": "Some of these results are doubtful; see the notes after them.", "values": {"sites": {"Zr": {"Vzz_1e21_V_per_m2": 7.46, "asymmetry": 0.05, "isotope": "91Zr", "quadrupole_coupling_size_MHz": 31.7, "highest_NQR_line_MHz": 9.51}, "Ti": {"Vzz_1e21_V_per_m2": -6.04, "asymmetry": 0.42, "Vzz_axis": "towards a neighbouring C", "isotope": "49Ti", "quadrupole_coupling_size_MHz": 36.1, "highest_NQR_line_MHz": 7.59}, "C1": {"Vzz_1e21_V_per_m2": 0.47, "asymmetry": 0.53}, "C2": {"Vzz_1e21_V_per_m2": 0.47, "asymmetry": 0.67}}}, "structure": {"cell": {"a": 10.86, "b": 3.256, "c": 5.478, "beta": 104.39}, "sites": [["Zr", "4i", 0.3814, 0, 0.1364], ["Ti", "4i", 0.1438, 0, 0.3528], ["C", "2a", 0, 0, 0], ["C", "4i", 0.2504, 0, 0.7373]], "relaxed_in": "r²SCAN", "starting_structure": "a calculated one from the Alexandria database"}, "ground_state": {"method": "r²SCAN", "program": "dft", "energy_above_hull_meV_per_atom": 15, "magnetic_order": "none"}, "notes_on_the_results": {"notes": ["At Zr, C1 and C2, a coarser mesh of k-points may change the gradient by up to a quarter, or by 0.04 × 10²¹ V/m² where it is small."]}, "run_times": {"this_property": ["r²SCAN single point with electric field gradients, 2 runs (7 atoms): 8 s (1,920 k-points) and 27 s (4,320 k-points) on 16 vCPUs."]}}